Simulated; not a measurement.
{"formula": "Fe2Rh", "space_group": "P-3m1", "property": "magnetic ground state among collinear orders", "method": {"name": "r²SCAN", "program": "dft", "known_error": "On metals of V to Ni other than oxides and halides in our tests, it told rightly whether a magnet has a net moment or is an antiferromagnet in 82 of 96, made strong magnets' net moments 14% too large on average, and gave moments to 13 of 22 that have no magnetic order. Its competing phases and elements may have used any of our builds. Put on one zero, their energies agreed within 0.13 meV per atom in nine of ten, but about one magnetic run in fifty ended in another state."}, "notes": ["The moments are spins alone, and a site's is that within a sphere whose radius is about 0.4 of its atom's shortest bond.", "A label such as Fe1 counts that element's sites, in the structure's order.", "Moments that are too large can reverse the polarisation's sign, as they do in iron.", "r²SCAN puts the magnetic metals Cr, Fe and Co too low in energy beside many of their compounds, so one that has been made can seem unstable, most of all where that element is among its competing phases.", "In our tests r²SCAN made most magnetic metals' net moments too large, a few by over half. A weak moment can be several times too large, and even a large one may not be real."], "caution": "Some of these results are doubtful; see the notes after them.", "structure": {"cell": {"a": 4.173, "c": 5.125}, "sites": [["Fe", "1a", 0, 0, 0], ["Fe", "1b", 0, 0, 0.5], ["Fe", "2d", "1/3", "2/3", 0.1588], ["Rh", "2d", "1/3", "2/3", 0.6668]], "relaxed_in": "r²SCAN", "starting_structure": "a calculated one from the Alexandria database"}, "values": {"magnetic_order": "ferromagnetic", "kind_of_order_is_decided_in_this_method": true, "net_moment_μB_per_formula_unit": 7.02, "magnetisation_T": 2.12, "site_moments_μB": {"Fe1": 2.82, "Fe2": 3.28, "Fe3": 3.24, "Rh": 1.01}, "spin_polarisation_at_fermi_level_percent": -19, "list_of_orders": [{"order": "parallel spins", "energy_meV_per_magnetic_atom": 0}, {"order": "spins opposed in none of the Fe1–Fe3 pairs at 2.54 Å, half of the Fe1–Fe2 pairs at 2.56 Å and none of the Fe3–Fe3 pairs at 2.91 Å", "energy_meV_per_magnetic_atom": 162}, {"order": "spins opposed in none of the Fe1–Fe3 pairs at 2.54 Å, all of the Fe1–Fe2 pairs at 2.56 Å and none of the Fe3–Fe3 pairs at 2.91 Å", "energy_meV_per_magnetic_atom": 234}, {"order": "spins opposed in all of the Fe1–Fe3 pairs at 2.54 Å, none of the Fe1–Fe2 pairs at 2.56 Å and none of the Fe3–Fe3 pairs at 2.91 Å", "energy_meV_per_magnetic_atom": 359}]}, "ground_state": {"method": "r²SCAN", "program": "dft", "energy_above_hull_meV_per_atom": 2}, "notes_on_the_results": {"notes": ["By their coarse meshes of k-points, the list's energies can be several meV off.", "The polarisation is averaged over about 0.1 eV, and is negative since it favours the minority spin.", "This is the lowest state found from 15 collinear starts. The list's distances and energies, per Fe, are from rougher runs with fewer k-points, on the structure relaxed from parallel spins. With the two compared states relaxed and with the full k-points, the best other state lies 156 meV per Fe higher. The list leaves out further states, from +234 up.", "The ground state leaves out spin–orbit coupling, which is strong on Rh, and can change or remove the moments, and with them the order and any gap."]}}